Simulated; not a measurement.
{"formula": "MgMn3CrO8", "space_group": "C2/m", "property": "refractive index and optical absorption", "method": {"name": "r²SCAN+U by independent particles, moved to HSE06's gap, without excitons, local fields, phonons or spin–orbit coupling", "program": "dft", "known_error": "We have no test on magnets, and in our tests on 54 other crystals with direct gaps over 1.2 eV, it missed the refractive index measured below the gap by 3% on average."}, "notes": ["HSE06 can hold up moments and open a false gap in a compound that is really a metal, as many with one d electron or a mixed valence are.", "The onsets share the error of HSE06's gap. In our tests on 44 magnetic insulators of 3d metals, HSE06 missed the measured gap, mostly an edge of absorption, by 0.7 eV on average, and was usually too wide.", "Coordinates of k are in the reciprocal axes of the conventional cell.", "The remaining notes are on the crystal's structure and ground state.", "In our tests on oxides, the gap in r²SCAN with a U missed measured ones by 0.5 eV on average, and was about as often too wide as too narrow.", "r²SCAN+U can choose the wrong magnetic order, or give one to a crystal that really has none."], "caution": "Some of these results are doubtful; see the notes after them.", "structure": {"cell": {"a": 9.886, "b": 5.76, "c": 5.747, "beta": 122.07}, "sites": [["Mg", "2a", 0, 0, 0], ["Mn", "2b", 0, 0.5, 0], ["Mn", "4f", 0.25, 0.25, 0.5], ["Cr", "2d", 0, 0.5, 0.5], ["O", "4i", 0.2412, 0, 0.703], ["O", "4i", 0.2593, 0, 0.2866], ["O", "8j", 0.0227, 0.2686, 0.2607]], "relaxed_in": "r²SCAN+U (U = 1.7 eV on Mn and 1 eV on Cr)", "starting_structure": "a calculated one from the Materials Project"}, "values": {"refractive_index_at_long_wavelengths": 2.23, "electronic_permittivity": 4.98, "refractive_index_at_589_nm": 2.35, "refractive_index_at_589_nm_by_polarisation": {"at 9° from a": 2.23, "nearly perpendicular to the ab plane": 2.35, "along b": 2.47}, "birefringence_at_long_wavelengths": 0.21, "birefringence_at_589_nm": 0.234, "abbe_number": null, "onset_of_direct_absorption_at_1_per_μm_eV": 2.42, "onset_above_band_gap_eV": 0.6, "onset_of_direct_absorption_at_10_per_μm_eV": 4.23, "direct_absorption_at_589_nm_per_μm": 0, "efficiency_of_an_ideal_solar_cell_0.5_μm_thick_by_direct_absorption_percent": 9.3}, "ground_state": {"method": "r²SCAN+U", "program": "dft", "energy_above_hull_meV_per_atom": 88, "magnetic_order": "ferrimagnetic"}, "notes_on_the_results": {"notes": ["Every transition is moved up by 1.36 eV, which makes the least direct gap 2.39 eV, as in HSE06. The band gap in HSE06 is 1.82 eV, and without phonons nothing is absorbed between the two.", "The transition across r²SCAN+U's least direct gap, at a point near k = (0.69, 0.35, −0.44), is weak: its Kane energy 2|p|²/m is 0.03 eV, as a mean over polarisations. No transition at that point up to 3.0 eV higher has a mean Kane energy of 1 eV.", "Some polarisation reaches 1 per μm at 2.39 eV, and at 2.50 eV all of them do, a spread of 0.11 eV. The first polarisation lies nearly perpendicular to the bc plane and the last at 5° from c, 89° apart.", "Up to 9 eV, the mean ε₂, smoothed by 0.1 eV, has peaks of 0.75 at 3.1 eV, 6.7 at 5.3 eV and 6.6 at 7.4 eV.", "The mean index rises by 0.1116 from 656 to 486 nm, for an Abbe number of 12.1, which doesn't count, since the crystal absorbs at or near those wavelengths.", "Sunlight (AM1.5G) offers 19.0 mA/cm² above the band gap of 1.82 eV, of which a film 500 nm thick on a mirror, with no reflection at its front, absorbs 6.7 by direct transitions. With only the radiative loss of a perfect absorber with that gap, a film's efficiency would be 9.3%. With so indirect a gap a real film also absorbs with a phonon's help, as silicon does, and could be far more efficient. That is as uncertain as the absorption near the edge.", "The shift exceeds the gap that it corrects, so the strength of the absorption near the edge is uncertain. Where that absorption is strong, the index is uncertain too, even at long wavelengths. In a magnet one shift for all transitions is crude, and those within an ion's own shell, which colour many such crystals, are missing.", "The remaining notes are on the crystal's structure and ground state.", "The crystal's relaxation began in space group P-1 with 13 atoms in the primitive cell, and ended within 0.03 Å of the higher symmetry of space group C2/m.", "Another structure of this formula, one from the Materials Project in space group Cm, lies 41 meV per atom below the crystal."]}, "run_times": {"this_property": ["HSE06 single point with band energies (13 atoms, 48 k-points, bands at 3 k-points, spin-polarised): 41 s on 16 vCPUs (Intel Xeon).", "r²SCAN+U single point with independent-particle optics (13 atoms, 294 k-points, 116 bands, k·p interpolation between the k-points, spin-polarised): 95 s on 16 vCPUs (Intel Xeon).", "r²SCAN+U single point with independent-particle optics (13 atoms, 294 k-points, 1 k-point for the optics, 37 empty bands, spin-polarised): 55 s on 16 vCPUs (Intel Xeon).", "Together these used 51 vCPU-minutes."]}}